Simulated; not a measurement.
{"formula": "ZnIn2S4", "space_group": "P-3m1", "property": "point defect", "of": {"defect": "S vacancy", "site": ["S", "2d", "1/3", "2/3", 0.9384]}, "method": {"name": "r²SCAN+rVV10 supercell at one k-point, searched from several starting structures in PBEsol, corrected for its size, and set against HSE06's band edges", "program": "VASP 6.6.1, with our DFT code for the band edges and the permittivity, and pydefect 0.10.1 for the correction", "known_error": "Seven anion vacancies' levels were 0.6 eV from measured ones on average; formation energies were 0.5 eV off for Schottky and Frenkel pairs, nearly all in halides, and a like calculation of neutral oxygen vacancies was 0.8 eV off."}, "notes": ["Only the nearest neighbours are listed, so longer bonds may be left out."], "caution": "Some of these results are doubtful; see the notes after them.", "structure": {"cell": {"a": 3.883, "c": 24.776}, "sites": [["Zn", "2d", "1/3", "2/3", 0.0421], ["In", "2c", 0, 0, 0.2316], ["In", "2d", "1/3", "2/3", 0.6068], ["S", "2d", "1/3", "2/3", 0.1835], ["S", "2d", "1/3", "2/3", 0.4388], ["S", "2d", "1/3", "2/3", 0.703], ["S", "2d", "1/3", "2/3", 0.9384]], "relaxed_in": "r²SCAN+rVV10", "starting_structure": "a calculated one from the Materials Project"}, "values": {"stable_charges": null, "transition_levels": null, "formation_energy_with_fermi_level_at_valence_band_top_eV": null, "formation_energy_with_fermi_level_in_mid_gap_eV": null}, "ground_state": {"method": "r²SCAN+rVV10", "program": "our DFT code", "energy_above_hull_meV_per_atom": 83, "magnetic_order": "none"}, "notes_on_the_results": {"notes": ["Charges from +2 to 0 were calculated, in a supercell of 98 atoms whose images lie 10.3 Å apart. There, at one mean-value k-point, away from Γ, VASP relaxed ten defect structures with PBEsol, and then, with r²SCAN+rVV10, the best at each charge that the defect held. A relaxation stops, often at its first step in the second functional, once it is predicted to gain under 4 meV more in the first or 8 meV in the second, and that gain is counted. One that runs out of steps may have up to 50 meV left. The size correction (after Kumagai and Oba) uses a static permittivity taken as 7.8 to 11.6 by axis. In our DFT code's perturbation theory with r²SCAN a polar vibration is too near zero in frequency to fix the permittivity, and that vibration is taken as real and very soft. That functional gives this crystal a direct gap of only 0.55 eV, so the permittivity is a rough one, from a coarse k-mesh that avoids the points of high symmetry. Of three sites it is on the one that is lowest at a charge of +2, by 2.26 and 3.36 eV in PBEsol. Its other charges were started only there, and on another site its levels may differ. Of the four sites that S has, only three were calculated.", "The band edges are HSE06's, by our DFT code, 1.0 eV apart. Aligned by the mean electrostatic potential, HSE06's valence-band top lies 0.37 eV below r²SCAN+rVV10's, and its conduction-band bottom 0.11 eV above r²SCAN+rVV10's, whose gap is 0.52 eV with the supercell's settings. Unless it is said below, a deep level stays put while those edges move, so its depth changes by that edge's shift.", "The defect's levels aren't settled, since the perfect crystal itself gains by the distortion that the defect sets off.", "What follows is what came out all the same, and none of it is settled. Started from the distortion around one of the defect's states, the perfect supercell falls by 0.38 eV in PBEsol, and each state's energy may hold a gain of that kind. As the Fermi level rises through the gap, the defect's charge goes from +2 to +1, then 0. (+2/+1) is shallow: no deeper state of its electron was found, and a hydrogen-like model with a calculated band mass of 0.25 free-electron masses binds it by roughly 0.13 eV. (+1/0) is shallow: no deeper state of its electron was found, and a hydrogen-like model with a calculated band mass of 0.25 free-electron masses binds it by roughly 0.033 eV.", "At a charge of +2, one Zn atom nearby moves 1.5 Å, and then has 3 S at 2.25 to 2.30 Å, while 4 other Zn atoms move 1.0 to 1.1 Å away from the site.", "Formation energy, not settled: −1.93 eV with the Fermi level in mid-gap (−2.93 eV at the valence-band top and −1.09 eV at the conduction-band bottom), under the conditions of growth that favour the defect most, with a chemical potential, counted from the element at 0 K, of −1.04 eV for S, in equilibrium with solid In₂S₃ from the Materials Project and solid InS from the Materials Project. Under the conditions that favour it least, it costs 1.04 eV more. Where the energy is below zero, the defect would form until it had moved the Fermi level. These energies put the crystal 74 meV per atom above its competing phases of other formulas, so it is taken as level with them, which narrows the chemical potentials' range or fixes them.", "No run was made at a negative charge, since the search stops where PBEsol shows no level of the defect's own for more electrons, so such a state isn't ruled out.", "The remaining notes are on the crystal's structure and ground state.", "The crystal's relaxation moved far from the starting structure.", "The crystal lies 83 meV per atom above another structure of this formula, one from the Materials Project in space group Fd-3m.", "At its size, the gap in r²SCAN+rVV10 is typically 20 to 40% too narrow, by our tests, and can be under half the real one."]}, "run_times": {"this_property": ["Our DFT code, r²SCAN single point, 2 runs (14 atoms): 8 s (36 k-points) and 12 s (144 k-points) on 4 vCPUs (AMD EPYC).", "Our DFT code, r²SCAN single point with band energies (14 atoms, 144 k-points, bands at 72 k-points): 9 s on 16 vCPUs (AMD EPYC).", "Our DFT code, r²SCAN single point with band energies (14 atoms, 144 k-points, bands at 18 k-points): 15 s on 4 vCPUs (AMD EPYC).", "Our DFT code, HSE06 single point with band energies (14 atoms, 98 k-points, bands at 1 k-point): 2.1 min on 16 vCPUs (AMD EPYC).", "Our DFT code, r²SCAN single point with band energies (14 atoms, 144 k-points, bands at 4 k-points): 12 s on 4 vCPUs (AMD EPYC).", "Our DFT code, r²SCAN DFPT permittivity and Born charges with their ground state (14 atoms, 36 k-points): 2.1 min on 16 vCPUs (AMD EPYC).", "Our DFT code, r²SCAN DFPT Γ-point phonons with their ground state (14 atoms, 36 k-points): 8.8 min on 16 vCPUs (AMD EPYC).", "pydefect, finite-size charge corrections, 8 runs: 2 to 4 s each on 4 vCPUs, summing to 19 s.", "Its runs, timed or not, include those on the perfect crystal, and any on an element, but not those behind its hull of competing phases."]}}